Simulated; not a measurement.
{"material": "amorphous Ge₂₈Te₆₀Se₁₂", "nominal_atomic_percent": {"Ge": 28.0, "Se": 12.0, "Te": 60.0}, "how_its_cells_were_made": "A learned potential (a NEP) cooled 6 melts of about 100 atoms (starting temperature 1200 K) at 0.7 K/ps, under 0.3 GPa, and another, PET-MAD, annealed them. VASP, in r²SCAN+rVV10 without spin, then relaxed each glass's atoms and volume at 0 K. The melts were cooled under a load, which was chosen to bring six trial glasses near their measured densities. So fast a quench leaves more disorder than a real glass has, and the composition may really crystallise or unmix.", "cells": 6, "density": {"method": "The volume that VASP's r²SCAN+rVV10 gave after the learned potential's quench.", "known_error": "It was about 4% under the measured density in 32 chalcogenide glasses and films.", "g_per_cm3": 5.22}, "thermal_conductivity": {"method": "Calculated by the harmonic theory of Allen and Feldman, in r²SCAN+rVV10 without spin, by our plane-wave PAW DFT code. That relaxed each cell's atoms again at its volume, to 0.003 eV/Å, and found its force constants by perturbation theory, at 300 eV and Γ. They were interpolated to 4×4×4 wavevectors, with the long-ranged forces of the Born charges. Those forces are left out in cells 1, 4 and 6, where the filled and empty levels at that k-point, which may be a defect's, lie within 0.5 eV, and the levels there are smeared by 0.05 eV. A mode's diffusivity sums its couplings to the others by the heat flux, and we gave that sum's delta function a Gaussian's standard deviation of 0.29 to 0.3 meV, which is four spacings of the lower half of the modes. The modes have Bose–Einstein statistics, and the structure is frozen at every temperature. Anharmonicity, the long free paths of sound waves, any electrons' heat and a film's interfaces are left out.", "known_error": "It usually reads low, and it failed its check on changes. For about 35 chalcogenide glasses and films at room temperature, it gave a median of about 0.75 of the measured value, and 0.6 to 1.15 for eight in ten. Most bulk selenides read about 0.7, as did Ge₂Sb₂Te₅, the best-measured film, while one laboratory's films and two Te-rich glasses mostly read high. It followed the changes among bulk Ge–Ga–Se glasses, but among like tellurides it did worse than assuming none. Other temperatures are unchecked, and many such glasses soften or crystallise below 600 K.", "numerical_tests": "In tests on about ten chalcogenide cells, another k-point moved the value at 300 K by up to 4%, and the recommended 500 eV by about 1% at most. Leaving out the Born charges' forces lowered it by 2 to 6%. VASP's force constants, with our own sum, gave 7% more in one cell. Twice the atoms moved GeSe₂'s by −1 ± 3%.", "cautions": ["Some of these results are doubtful; see the notes after them."], "at_300_k_w_per_m_k": 0.128, "its_standard_error_over_the_cells": 0.002, "by_cell_at_300_k_w_per_m_k": {"1": 0.13, "2": 0.129, "3": 0.132, "4": 0.132, "5": 0.128, "6": 0.118}, "thermal_diffusivity_at_300_k_mm2_per_s": 0.108, "by_temperature_w_per_m_k": {"100 K": 0.121, "150 K": 0.125, "200 K": 0.127, "250 K": 0.128, "300 K": 0.128, "400 K": 0.129, "500 K": 0.129, "600 K": 0.129}, "notes_on_the_results": {"cautions": ["In cell 1, some interpolated modes away from Γ are imaginary, and are left out."]}}, "minimum_thermal_conductivity": {"method": "Cahill and Pohl's formula, for comparison, with the speeds of sound from Voigt's averages of VASP's r²SCAN+rVV10 elastic constants. For those a learned potential proposed how the ions follow a strain.", "known_error": "It reads high. For about 35 chalcogenides, the value at 300 K was a median 1.3 times the measured one, and 1.1 to 2.1 for eight in ten. Such cells' Young's moduli average about 14% under the measured ones, so the speeds are probably a little low.", "longitudinal_and_transverse_speeds_km_per_s": [2.24, 1.21], "at_300_k_w_per_m_k": 0.25, "at_high_temperature_w_per_m_k": 0.25}, "thermodynamics": {"method": "Our harmonic sums over the same r²SCAN+rVV10 modes of our DFT code, at constant volume.", "known_error": "They weren't checked against measurements. They leave out anharmonicity, expansion, the glass transition and the configurational entropy.", "heat_capacity_j_per_g_k": {"100 K": 0.182, "150 K": 0.206, "200 K": 0.217, "250 K": 0.223, "300 K": 0.226, "400 K": 0.23, "500 K": 0.232, "600 K": 0.232}, "vibrational_entropy_at_300_k_j_per_k_and_mole_of_atoms": 46.3, "zero_point_energy_mev_per_atom": 21.4}, "vibrations": {"method": "Our sums over the same harmonic r²SCAN+rVV10 modes and Allen–Feldman diffusivities of our DFT code, with the cells pooled. A participation ratio is 1 where all atoms share a mode's energy equally.", "known_error": "They weren't checked against measurements. In four cells of various glasses, VASP's wavenumbers agreed within about 5 cm⁻¹ (root mean square). So small a cell describes the lowest band poorly, and overstates a localised mode's participation ratio.", "columns": ["per cent of the modes", "their mean diffusivity in mm²/s", "per cent of the conductivity at 300 K", "their mean participation ratio at Γ", "per cent of the infrared intensity at Γ, by the Born charges of cells 2, 3 and 5"], "by_wavenumber_per_cm": {"0 to 20": [3.1, 0.482, 14.3, 0.35, 0.7], "20 to 40": [11.1, 0.259, 27.5, 0.44, 4.0], "40 to 60": [14.6, 0.183, 25.5, 0.45, 5.0], "60 to 80": [15.1, 0.13, 18.6, 0.43, 7.4], "80 to 100": [10.7, 0.076, 7.7, 0.34, 7.7], "100 to 120": [4.9, 0.027, 1.2, 0.16, 5.7], "120 to 140": [5.9, 0.023, 1.3, 0.15, 8.5], "140 to 160": [5.7, 0.021, 1.1, 0.13, 8.6], "160 to 180": [5.4, 0.011, 0.6, 0.08, 6.3], "180 to 200": [4.9, 0.01, 0.4, 0.07, 8.5], "200 to 220": [5.7, 0.015, 0.7, 0.09, 11.3], "220 to 240": [6.1, 0.015, 0.8, 0.09, 11.9], "240 to 260": [3.5, 0.008, 0.2, 0.07, 8.5], "260 to 280": [2.1, 0.003, 0.0, 0.04, 3.4], "280 to 300": [1.0, 0.001, 0.0, 0.03, 2.4]}}, "dielectric_response": {"method": "Perturbation theory in r²SCAN+rVV10 by our DFT code, on one shifted k-point, with the ions' part from the harmonic modes at Γ. One soft mode can dominate that part in a cell, so these are medians over cells 2, 3 and 5.", "known_error": "These weren't checked against measurements, and defect levels in a quenched cell's gap can inflate them. In 99 chalcogenide cells the electronic constant was a median 6% above that of a method in VASP, and the static one 9%. In cells 2, 3 and 5, the program warned that the k-points may be too few for this response.", "electronic_dielectric_constant": 14.4, "static_dielectric_constant": 26.8, "mean_born_charges_e": {"Ge": 2.15, "Se": -1.94, "Te": -0.59}}, "run_times": ["r²SCAN+rVV10 relaxation, perturbation theory and Allen–Feldman sums in our DFT code, 3 runs (100 atoms): 2,928 to 3,195 s each on 16 vCPUs (AMD EPYC).", "r²SCAN+rVV10 relaxation, perturbation theory with a field and Allen–Feldman sums in our DFT code, 3 runs (100 atoms): 2,810 to 3,524 s each on 16 vCPUs (AMD EPYC)."]}